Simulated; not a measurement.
{"material": "amorphous SiO₂/largely crystalline HfO₂ with an oxide layer of 50% Ac and 50% Tl, at 3.6×10¹⁴ cations/cm²", "family": "thinner and thicker dipole layers between amorphous silica and largely crystalline hafnia", "design": {"dopant": "Ac", "codopant": "Tl", "share": 50, "cations": 4}, "added_cations_1e14_per_cm2": {"Ac": 1.81, "Tl": 1.81}, "method": "Learned potentials made this structure. NEP89 quenched the two films, and PET-MAD relaxed them, and then, with every mass set to 25 u, melted the middle of the stack at 5000 K, held it at 3200 K for 4.5 ps, cooled it to 1400 K in 9 ps and then to 100 K, and relaxed it. r²SCAN at 500 eV (PAW, Γ point, dipole correction) then relaxed it for up to 12 steps, towards 0.12 eV/Å. Atoms tagged 0 stayed where the potentials put them, and those tagged 2 moved as one body. The undoped stacks' and crystalline oxides' values were calculated beforehand in the DFT code, with the same PAW files. A threshold shift is the vacuum step of a blank, which is the same stack with a layer of HfO₂, less this stack's. The blank's layer has as many cations as this one. What HSE06 adds to the blank is taken from a blank with eight. No cell was tested for whether bonds still join the silica to the hafnia.", "check_against_measurements": "At this dose the method failed its check. With La, Al and Y, mean shifts from the blank were 0.165 V off, where predicting no shift gives 0.166, though the three came out in the measured order. From the stack with no layer, which wasn't the check's zero, they were 0.05 V off. The measured values were interpolated or scaled from other doses, and the other elements and quantities are unchecked at this one. No measured shift was compared for Ac. No measured shift was compared for Tl.", "limits": "There is no silicon channel, gate metal or fixed charge, and the layer was put at the interface by hand. The potentials have no explicit long-range electrostatics. PET-MAD's energies favour large dipoles more than r²SCAN's do, so it probably exaggerates differences between layers. The slab's free faces can set its gap. The melt's height is fixed by an assumed volume for each oxide, which the added thickness mostly repeats.", "note": "This is one small glass. Its step scatters from glass to glass by 0.6 to 1.2 V, depending on the layer, so only the mean of many is a prediction. A state's shares are as the DFT code divides it among the atoms, and another division would give other shares.", "zero_of_the_shifts": "The blank only adds HfO₂ to HfO₂, which should shift nothing, yet its vacuum step lies 0.21 ± 0.05 V from that of the stack with no layer, for an unknown cause. So the zero of these shifts is unsure by about that much, and those from the blank were mostly more negative than the measured ones.", "threshold_shift_of_all_cells_V": {"mean": -0.551, "standard_error": 0.073, "cells": 127, "mean_from_the_stack_with_no_layer": -0.332}, "r2SCAN": {"vacuum_step_hafnia_less_silica_eV": -0.06, "slab_gap_eV": 0.957, "highest_filled_state_shares": {"O": 0.93, "Si": 0.0, "Hf": 0.05, "Ac": 0.02, "Tl": 0.0}, "lowest_empty_state_shares": {"O": 0.36, "Si": 0.32, "Hf": 0.0, "Ac": 0.0, "Tl": 0.31}, "threshold_shift_V": -0.856, "largest_force_left_eV_per_angstrom": 0.087, "dopants": {"Ac": {"effective_coordination_number": 4.87, "oxygen_bond_angstrom": 2.456, "share_of_its_oxygens_on_Si": 0.3, "share_of_its_oxygens_on_Hf": 0.7}, "Tl": {"effective_coordination_number": 3.49, "oxygen_bond_angstrom": 2.463, "share_of_its_oxygens_on_Si": 0.5, "share_of_its_oxygens_on_Hf": 0.5}}, "Si_O_Si_bridges": 45, "oxygens_on_one_Si": 5, "O_O_bonds": 0}, "structure_from_the_learned_potentials": {"cell_angstrom": [10.5, 10.5, 28.0], "elements": "O Si O O O O O O Si Si O O O Si O O O Si O O Si O O O Si Si O Si Si Si Si O O O O O O Si Si O Si O Si O O O O O Si Si O O O Si O O O Si O O Si O Si O O Si Si O O O O O Hf O O O Hf O O O O O O O O O Hf O Hf O O O O O O O Hf O O O O O Hf O Hf O O O Hf O Hf Hf Hf O O O Hf O Hf Hf O O O Hf Hf O Hf O Hf O O Hf O O O Hf O Hf Hf Hf O Hf O O O Ac Tl Tl O O O Ac", "tags": "11000011000111110101000110110001100010001001010111000100100101010110100021211122221122221212212211122111121222221212111121122122212211111212211111111111", "positions_angstrom": [[0.399, 4.221, 11.973], [0.885, 1.021, 9.391], [7.84, 9.416, 5.723], [8.157, 5.403, 7.512], [1.144, 0.239, 5.97], [3.814, 4.537, 5.71], [6.862, 8.817, 10.258], [6.74, 0.957, 9.783], [5.002, 1.686, 6.245], [2.759, 5.348, 6.673], [5.724, 2.92, 5.499], [4.516, 1.439, 12.199], [4.618, 10.061, 10.227], [4.502, 10.395, 11.843], [8.244, 4.282, 12.427], [5.895, 7.261, 12.228], [7.448, 3.324, 9.021], [9.49, 4.922, 11.592], [1.737, 1.59, 8.092], [3.117, 9.724, 12.377], [8.158, 5.497, 5.885], [0.932, 2.723, 5.772], [3.029, 6.828, 6.091], [9.227, 4.888, 9.968], [9.695, 8.087, 11.728], [9.995, 9.21, 8.775], [9.778, 8.451, 10.165], [1.365, 2.902, 11.853], [6.322, 9.556, 6.289], [4.019, 7.942, 6.707], [8.679, 4.283, 8.563], [5.106, 3.057, 10.189], [9.729, 6.501, 11.977], [1.177, 5.092, 6.572], [6.14, 9.698, 7.907], [0.122, 8.522, 5.727], [0.51, 8.909, 12.35], [4.744, 5.787, 8.569], [5.435, 4.437, 5.954], [9.903, 0.354, 8.825], [7.042, 4.108, 13.578], [5.652, 0.36, 5.629], [0.051, 3.935, 6.35], [6.53, 2.512, 18.513], [9.838, 3.474, 7.744], [2.972, 3.467, 11.746], [8.956, 8.503, 7.763], [1.567, 10.305, 10.296], [1.904, 9.158, 11.415], [6.172, 2.356, 9.17], [4.578, 7.365, 8.144], [5.369, 8.294, 5.875], [9.338, 4.465, 5.396], [6.757, 8.578, 11.872], [8.583, 6.984, 5.485], [2.973, 9.179, 6.616], [0.853, 2.268, 10.405], [1.333, 9.26, 6.574], [5.412, 1.902, 7.79], [1.144, 1.878, 13.047], [9.041, 8.372, 6.141], [5.838, 9.763, 12.554], [1.845, 1.586, 6.472], [8.299, 8.618, 12.393], [5.596, 4.886, 7.516], [4.55, 2.984, 11.746], [6.087, 10.005, 9.477], [3.397, 1.702, 6.062], [2.372, 7.716, 10.889], [3.217, 5.222, 8.256], [0.969, 8.95, 8.13], [6.674, 5.241, 5.255], [6.454, 7.773, 22.318], [1.531, 4.397, 17.362], [10.41, 6.035, 22.692], [4.035, 4.077, 17.105], [8.081, 9.718, 16.996], [3.278, 6.135, 15.215], [2.352, 9.531, 22.739], [5.157, 9.522, 22.688], [2.67, 4.275, 20.915], [10.451, 4.286, 20.728], [4.061, 9.486, 19.087], [9.28, 2.521, 19.121], [2.352, 6.025, 22.733], [7.926, 0.776, 20.928], [6.452, 0.774, 22.315], [7.598, 9.527, 22.745], [10.446, 4.116, 18.613], [10.457, 0.778, 20.732], [1.302, 2.502, 19.038], [10.402, 2.538, 22.682], [2.676, 0.776, 20.924], [1.87, 9.307, 15.503], [5.207, 7.768, 20.73], [7.929, 7.78, 20.934], [2.743, 9.548, 17.25], [3.866, 0.782, 17.18], [6.565, 9.486, 18.594], [5.2, 4.272, 20.722], [2.346, 2.53, 22.734], [9.198, 1.067, 16.964], [5.442, 0.72, 18.501], [9.251, 9.676, 18.937], [2.701, 2.564, 17.603], [10.459, 7.792, 20.739], [9.124, 4.224, 17.081], [7.923, 4.282, 20.922], [3.79, 6.025, 21.205], [7.593, 2.527, 22.734], [9.041, 6.03, 21.218], [1.202, 4.279, 22.312], [2.956, 5.902, 17.122], [5.206, 0.769, 20.727], [1.494, 7.199, 17.617], [5.155, 6.018, 22.684], [5.42, 7.822, 18.57], [1.235, 9.652, 18.569], [10.488, 7.952, 18.63], [7.957, 6.013, 17.452], [5.151, 2.526, 22.681], [6.658, 6.064, 18.956], [9.514, 5.997, 19.043], [1.208, 7.78, 22.322], [1.203, 0.779, 22.316], [6.652, 4.487, 16.944], [3.792, 9.526, 21.21], [7.598, 6.024, 22.743], [9.036, 2.531, 21.208], [4.055, 6.013, 18.951], [10.408, 9.538, 22.703], [3.787, 2.526, 21.204], [4.063, 2.508, 19.122], [4.052, 7.931, 17.03], [8.823, 9.598, 15.216], [7.655, 2.637, 16.701], [6.649, 7.523, 16.777], [6.448, 4.275, 22.31], [0.043, 0.909, 18.545], [9.045, 9.531, 21.222], [2.677, 7.778, 20.927], [5.433, 4.254, 18.583], [1.334, 1.207, 16.847], [9.16, 7.738, 17.177], [5.613, 3.758, 12.712], [5.305, 7.176, 14.745], [4.196, 6.62, 10.878], [0.689, 7.123, 14.936], [6.668, 0.738, 16.748], [7.459, 2.967, 14.693], [6.788, 5.502, 14.323], [0.251, 0.385, 14.723]]}, "structure_after_r2SCAN": {"cell_angstrom": [10.5, 10.5, 28.0], "elements": "O Si O O O O O O Si Si O O O Si O O O Si O O Si O O O Si Si O Si Si Si Si O O O O O O Si Si O Si O Si O O O O O Si Si O O O Si O O O Si O O Si O Si O O Si Si O O O O O Hf O O O Hf O O O O O O O O O Hf O Hf O O O O O O O Hf O O O O O Hf O Hf O O O Hf O Hf Hf Hf O O O Hf O Hf Hf O O O Hf Hf O Hf O Hf O O Hf O O O Hf O Hf Hf Hf O Hf O O O Ac Tl Tl O O O Ac", "tags": "11000011000111110101000110110001100010001001010111000100100101010110100021211122221122221212212211122111121222221212111121122122212211111212211111111111", "positions_angstrom": [[0.415, 4.288, 11.905], [0.867, 1.048, 9.384], [7.84, 9.416, 5.723], [8.157, 5.403, 7.512], [1.144, 0.239, 5.97], [3.814, 4.537, 5.71], [6.92, 8.886, 10.193], [6.741, 0.995, 9.783], [5.002, 1.686, 6.245], [2.759, 5.348, 6.673], [5.724, 2.92, 5.499], [4.551, 1.504, 12.125], [4.624, 10.09, 10.189], [4.515, 10.451, 11.803], [8.228, 4.363, 12.329], [5.91, 7.272, 12.034], [7.448, 3.324, 9.021], [9.498, 4.98, 11.548], [1.737, 1.59, 8.092], [3.132, 9.791, 12.341], [8.158, 5.497, 5.885], [0.932, 2.723, 5.772], [3.029, 6.828, 6.091], [9.24, 4.937, 9.923], [9.705, 8.121, 11.712], [9.995, 9.21, 8.775], [9.794, 8.453, 10.147], [1.39, 2.987, 11.759], [6.322, 9.556, 6.289], [4.019, 7.942, 6.707], [8.679, 4.283, 8.563], [5.094, 3.119, 10.124], [9.762, 6.544, 11.935], [1.177, 5.092, 6.572], [6.14, 9.698, 7.907], [0.122, 8.522, 5.727], [0.497, 8.98, 12.313], [4.744, 5.787, 8.569], [5.435, 4.437, 5.954], [9.903, 0.354, 8.825], [7.023, 4.259, 13.499], [5.652, 0.36, 5.629], [0.051, 3.935, 6.35], [6.438, 2.708, 18.282], [9.838, 3.474, 7.744], [2.985, 3.556, 11.624], [8.956, 8.503, 7.763], [1.57, 10.356, 10.287], [1.902, 9.219, 11.415], [6.166, 2.379, 9.159], [4.578, 7.365, 8.144], [5.369, 8.294, 5.875], [9.338, 4.465, 5.396], [6.781, 8.603, 11.785], [8.583, 6.984, 5.485], [2.973, 9.179, 6.616], [0.822, 2.336, 10.336], [1.333, 9.26, 6.574], [5.412, 1.902, 7.79], [1.237, 1.946, 12.927], [9.041, 8.372, 6.141], [5.836, 9.762, 12.5], [1.845, 1.586, 6.472], [8.298, 8.636, 12.332], [5.596, 4.886, 7.516], [4.552, 3.06, 11.691], [6.096, 10.05, 9.458], [3.397, 1.702, 6.062], [2.356, 7.764, 10.894], [3.217, 5.222, 8.256], [0.969, 8.95, 8.13], [6.674, 5.241, 5.255], [6.358, 7.983, 21.976], [1.475, 4.535, 16.983], [10.314, 6.244, 22.349], [3.991, 4.27, 16.769], [7.961, 9.843, 16.717], [3.196, 6.305, 14.882], [2.256, 9.74, 22.397], [5.061, 9.732, 22.346], [2.575, 4.485, 20.573], [10.355, 4.496, 20.386], [3.946, 9.711, 18.74], [9.166, 2.739, 18.707], [2.257, 6.234, 22.39], [7.831, 0.986, 20.585], [6.357, 0.983, 21.973], [7.503, 9.737, 22.402], [10.389, 4.329, 18.259], [10.362, 0.987, 20.389], [1.205, 2.694, 18.67], [10.307, 2.748, 22.34], [2.58, 0.985, 20.581], [1.689, 9.372, 15.26], [5.112, 7.977, 20.388], [7.833, 7.99, 20.592], [2.645, 9.819, 16.924], [3.855, 0.994, 16.801], [6.462, 9.685, 18.335], [5.104, 4.482, 20.38], [2.251, 2.739, 22.391], [9.196, 1.186, 16.634], [5.362, 0.922, 18.193], [9.163, 9.86, 18.626], [2.645, 2.752, 17.259], [10.363, 8.001, 20.397], [9.116, 4.473, 16.719], [7.827, 4.491, 20.58], [3.695, 6.234, 20.863], [7.498, 2.736, 22.391], [8.945, 6.24, 20.876], [1.107, 4.489, 21.969], [2.876, 6.064, 16.793], [5.11, 0.979, 20.385], [1.368, 7.235, 17.381], [5.06, 6.228, 22.341], [5.313, 8.034, 18.257], [1.149, 9.793, 18.262], [10.406, 8.122, 18.317], [7.887, 6.218, 17.131], [5.056, 2.735, 22.338], [6.558, 6.295, 18.618], [9.385, 6.188, 18.716], [1.113, 7.99, 21.979], [1.108, 0.989, 21.974], [6.632, 4.645, 16.71], [3.696, 9.736, 20.868], [7.503, 6.233, 22.4], [8.94, 2.74, 20.866], [3.963, 6.211, 18.617], [10.313, 9.748, 22.36], [3.691, 2.736, 20.862], [3.955, 2.71, 18.783], [3.948, 8.126, 16.702], [8.588, 9.751, 14.91], [7.67, 2.803, 16.585], [6.603, 7.811, 16.513], [6.353, 4.484, 21.968], [-0.013, 1.064, 18.232], [8.949, 9.74, 20.88], [2.581, 7.988, 20.584], [5.356, 4.466, 18.268], [1.353, 1.246, 16.584], [9.118, 7.92, 16.833], [5.593, 3.882, 12.616], [5.231, 7.418, 14.549], [4.152, 6.658, 10.826], [0.582, 7.168, 14.756], [6.639, 0.946, 16.52], [7.428, 3.098, 14.563], [6.803, 5.689, 14.178], [0.084, 0.508, 14.514]]}, "run_times": ["melt and quench of 2 cells with the learned potential PET-MAD, 64 runs (152 atoms): 2,760 to 8,044 s each on 4 vCPUs (AMD EPYC).", "r²SCAN relaxation, 127 runs (152 atoms): 263 to 1,882 s each on 16 vCPUs (AMD EPYC, Intel Xeon).", "HSE06 single point, 4 runs (152 atoms): 665 to 1,235 s each on 16 vCPUs (AMD EPYC, Intel Xeon)."]}